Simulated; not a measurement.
{"formula": "Zn2SeS", "space_group": "P-4m2", "property": "Seebeck coefficient against doping and temperature", "of": {"carriers": "holes"}, "method": {"name": "Boltzmann equation at a constant relaxation time, on r²SCAN's bands with spin–orbit coupling", "program": "The DFT code and BoltzTraP2 26.3.1"}, "notes": ["BoltzTraP2 interpolated the bands from 182 k-points that symmetry leaves distinct, and misses further points near the edges by about 1 meV.", "Each mass is that of one parabolic band with as many holes and the same conductivity or Seebeck coefficient.", "The values without an axis are for grains of all orientations side by side.", "While one sign of carrier conducts, the coefficient depends on how the relaxation time changes with energy, and not on its length. The second set of values has scattering in proportion to the density of states, which in doped crystals missed measurements by more, nearly always falling short, and sometimes had the wrong sign.", "Doping only moves the Fermi level in the static crystal's bands, which is crude at 10²¹ per cm³. Phonon drag and polarons are left out, and whether the crystal can be so doped or so heated isn't calculated.", "The remaining notes are on the crystal's structure and ground state.", "The gap in r²SCAN is typically 20 to 30% too narrow, by our tests."], "caution": "Some of these results are doubtful; see the notes after them.", "values": {"net_doping_per_cm3": [1e+18, 1e+19, 1e+20, 1e+21], "seebeck_coefficient_microvolt_per_K": {"300 K": [493, 304, 149, 57], "600 K": [627, 430, 246, 108], "900 K": [703, 505, 313, 151]}, "seebeck_coefficient_with_scattering_by_density_of_states_microvolt_per_K": {"300 K": [369, 189, 79, 26], "600 K": [515, 321, 154, 55], "900 K": [597, 400, 216, 83]}, "seebeck_coefficient_by_axis_microvolt_per_K": {"a": {"300 K": [487, 300, 148, 56], "600 K": [625, 429, 245, 108], "900 K": [702, 505, 313, 152]}, "c": {"300 K": [508, 316, 152, 58], "600 K": [632, 435, 248, 109], "900 K": [704, 506, 313, 149]}}, "conductivity_over_relaxation_time_1e18_per_ohm_m_s": {"300 K": [0.037, 0.36, 3.4, 31], "600 K": [0.034, 0.34, 3.3, 31], "900 K": [0.032, 0.32, 3.2, 30]}, "conductivity_over_relaxation_time_by_axis_1e18_per_ohm_m_s": {"a": {"300 K": [0.04, 0.39, 3.6, 32], "600 K": [0.035, 0.35, 3.4, 32], "900 K": [0.034, 0.33, 3.3, 32]}, "c": {"300 K": [0.031, 0.31, 3.1, 28], "600 K": [0.03, 0.3, 3.0, 28], "900 K": [0.029, 0.29, 2.9, 28]}}, "fermi_level_below_the_valence_band_top_eV": {"300 K": [-0.07, -0.01, 0.08, 0.26], "600 K": [-0.22, -0.1, 0.03, 0.24], "900 K": [-0.4, -0.22, -0.03, 0.22]}, "conductivity_mass_in_electron_masses": {"300 K": [0.75, 0.77, 0.82, 0.91], "600 K": [0.84, 0.84, 0.86, 0.92], "900 K": [0.88, 0.88, 0.89, 0.93]}, "seebeck_mass_in_electron_masses": {"300 K": [0.99, 1.1, 1.3, 1.9], "600 K": [1.4, 1.4, 1.5, 2.0], "900 K": [1.7, 1.7, 1.7, 2.1]}, "highest_power_factor_over_relaxation_time_1e10_W_per_m_K2_s": {"300 K": 9.9, "600 K": 36, "900 K": 70}, "doping_at_that_power_factor_per_cm3": {"300 K": 1e+21, "600 K": 1e+21, "900 K": 1e+21}, "seebeck_coefficient_at_that_power_factor_microvolt_per_K": {"300 K": 57, "600 K": 108, "900 K": 151}, "with_a_coefficient_of_at_least_100_microvolt_per_K": {"highest_power_factor_over_relaxation_time_1e10_W_per_m_K2_s": {"300 K": 8.6}, "doping_at_that_power_factor_per_cm3": {"300 K": 3e+20}, "seebeck_coefficient_at_that_power_factor_microvolt_per_K": {"300 K": 102}}, "gap_of_these_bands_eV": 2.08}, "structure": {"cell": {"a": 3.909, "c": 5.527}, "sites": [["Zn", "2g", 0, 0.5, 0.2629], ["Se", "1a", 0, 0, 0], ["S", "1c", 0.5, 0.5, 0.5]], "relaxed_in": "r²SCAN", "starting_structure": "a calculated one from the Materials Project"}, "ground_state": {"method": "r²SCAN", "program": "dft", "energy_above_hull_meV_per_atom": 10, "magnetic_order": "none"}, "notes_on_the_results": {"notes": ["The bands have a gap of 2.08 eV, against a gap of 2.16 eV without spin–orbit coupling.", "Within 0.3 eV of their top, the valence bands have maxima at Γ (one valley), at Γ (one valley, 0.05 eV lower) and at Γ (one valley, 0.27 eV lower).", "The highest power factor is sought among the dopings of 10¹⁷ to 10²¹ per cm³ that give the coefficient the carriers' own sign, and leave the Fermi level within 0.5 eV of the gap. At 300, 600 and 900 K it is still rising at one of those limits. At 300 K its coefficient is under 100 μV/K in size, so the carriers' own conduction of heat would leave a poor thermoelectric."], "on_the_method": {"known_error": "In our only tests with gaps over 1 eV in r²SCAN, on three oxides and TiCoSb, whose gaps reach 2.2 eV, it fell short of all 14 measured coefficients, typically by a third."}}, "run_times": {"this_property": ["r²SCAN+SOC single point with band energies, 4 runs (4 atoms, 96 k-points): from 6 s (bands at 3 k-points) to 20 s (bands at 86 k-points) on 4 vCPUs (AMD EPYC), summing to 56 s.", "BoltzTraP2, band interpolation and Boltzmann transport (4 atoms, 8 bands, 182 irreducible k-points): 26 s on 4 vCPUs (AMD EPYC).", "BoltzTraP2, band interpolation and search for valleys (4 atoms, 8 bands, 182 irreducible k-points): 29 s on 4 vCPUs (AMD EPYC).", "Together these used 7.4 vCPU-minutes."]}}